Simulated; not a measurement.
{"formula": "SnO", "space_group": "P4/nmm", "property": "a dopant's or impurity's charge states, levels and formation energy", "of": {"defect": "Ta on Sn's site"}, "series": ["Guests on Sn's site in SnO (P4/nmm)", "Ta on Sn's site in different crystals"], "results": {"r²SCAN+rVV10": {"method": {"name": "r²SCAN+rVV10 supercell at one k-point, searched from several starting structures in PBEsol, corrected for its size, and set against HSE06's band edges, with the energies of the states that are stable or nearly so from a larger supercell of 100 atoms at four k-points", "program": "VASP 6.6.1 for the supercells and the alignment of the band edges, and our DFT code for the host's permittivities, gap in HSE06 and competing phases, with our own scripts for the search, the relaxations and the size correction", "known_error": "As it's run here, against 33 measured levels of 4d and 5d metals on a site (21 in Si or Ge), this method was 0.18 eV off on average, or 14% of the gap (35% at worst), and mostly too high, where guessing mid-gap is 26% off. Any that it didn't find in the gap (5) count as at its edge. That passed our mark. For impurities of all sorts it missed our pass mark in Ge, since it lacked over a fifth of the levels and it often mistook the change from one guest to another: 29 levels were 24% of the gap off on average, and mostly too high. The tests of the method as it's run here weren't blind: the calculation, and our rules for which values count, were refined after results on those cases had been seen, though nothing was fitted to them. Formation energies were checked only for 8 interstitial 3d metals in Si, and were 0.43 eV (16%) from measured ones on average, and mostly too low.", "formation_energies": "They are VASP's, all lowered by 0.04 eV, which is our DFT code's difference from it on single points at a charge of +2, each with its own elements. That is because VASP's PAW files here are lighter."}, "values": {"host_band_gap_in_HSE06_eV": 0.27, "stable_charges": [2, 1, 0], "further_charges_may_be_stable": true, "transition_levels": [{"charges": "+2/+1", "above_valence_band_eV": 0.16, "below_conduction_band_eV": 0.11}, {"charges": "+1/0", "rests_on": "a hydrogen-like model with r²SCAN's band mass", "above_valence_band_eV": 0.26, "below_conduction_band_eV": 0.01, "kind": "shallow donor"}], "formation_energy_with_fermi_level_at_valence_band_top_eV": {"+3": 4.05, "+2": 3.24, "+1": 3.4, "0": 3.66}, "formation_energy_with_fermi_level_in_mid_gap_eV": 3.51, "growth_for_these_energies": {"favours_the_defect": "most", "chemical_potentials_from_elements_at_0_K_eV": {"Ta": -3.77, "Sn": 0.0}, "in_equilibrium_with": ["the phases into which the crystal would decompose, in its place", "solid SnO₂ from the Materials Project", "solid SnTa₂O₆ from the Materials Project"]}, "unpaired_electrons": {"+2": 1, "+1": 0}}, "bader_charges": {"method": "Bader's partition of r²SCAN+rVV10's density in our DFT code, on VASP's structures and spins, in units of e. They are usually much smaller than formal charges.", "by_the_cell's_charge": {"+2": {"guest": 2.27, "atom_that_it_replaces": 1.33, "nearest_neighbours": [{"element": "O", "count": 4, "mean_charge": -1.3, "in_the_perfect_crystal": -1.33}]}, "+1": {"guest": 2.02, "atom_that_it_replaces": 1.33, "nearest_neighbours": [{"element": "O", "count": 4, "mean_charge": -1.32, "in_the_perfect_crystal": -1.33}]}}}, "second_code": {"method": "Our DFT code repeated the stable states in r²SCAN+rVV10 as single points on VASP's structures and spins, with its own PAW files and its own energies of the elements. It then searched each for a lower electronic state, with the spin free and the atoms held. The structures, the band edges, any change in a larger supercell and any hydrogen-like estimate are taken from the first calculation, so those aren't checked.", "levels_above_valence_band": {"(+2/+1)": {"VASP_eV": 0.16, "dft_eV": 0.2, "difference_as_percent_of_the_gap": 13.2}}, "formation_energy_from_the_elements_in_mid_gap": {"VASP_eV": -0.22, "dft_eV": -0.26, "difference_as_percent": -18.0}, "search_by_charge": {"+2": "It found no state more than 0.05 eV lower.", "+1": "It found no state more than 0.05 eV lower."}}}, "HSE06": {"method": {"name": "HSE06 supercell at one k-point, with the atoms relaxed from where r²SCAN+rVV10 left them after a search in PBEsol, and corrected for its size, with r²SCAN+rVV10's changes of energy in a larger supercell of 100 atoms at four k-points", "program": "Our DFT code, after the semilocal runs in VASP 6.6.1, with our own scripts for the search, the relaxations and the size correction", "known_error": "As it's run here, against 33 measured levels of 4d and 5d metals on a site (21 in Si or Ge), this method was 0.12 eV off on average, or 10% of the gap (32% at worst), and mostly too high, where guessing mid-gap is 26% off. Any that it didn't find in the gap (6) count as at its edge. That passed our mark. For impurities of all sorts it missed our pass mark in Ge, since it lacked over a fifth of the levels and it often mistook the change from one guest to another: 30 levels were 24% of the gap off on average, and mostly too high. The tests of the method as it's run here weren't blind: the calculation, and our rules for which values count, were refined after results on those cases had been seen, though nothing was fitted to them."}, "values": {"host_band_gap_eV": 0.33, "stable_charges": [2, 1, 0], "further_charges_may_be_stable": true, "transition_levels": [{"charges": "+2/+1", "above_valence_band_eV": 0.15, "below_conduction_band_eV": 0.19}, {"charges": "+1/0", "rests_on": "a hydrogen-like model with r²SCAN's band mass", "above_valence_band_eV": 0.32, "below_conduction_band_eV": 0.01, "kind": "shallow donor"}]}}, "DD-RSH-CAM": {"method": {"name": "DD-RSH-CAM supercell at one k-point, with the atoms relaxed from where r²SCAN+rVV10 left them after a search in PBEsol, and corrected for its size, with r²SCAN+rVV10's changes of energy in a larger supercell of 100 atoms at four k-points", "program": "Our DFT code, after the semilocal runs in VASP 6.6.1, with our own scripts for the search, the relaxations and the size correction", "known_error": "As it's run here, against 31 measured levels of 4d and 5d metals on a site (21 in Si or Ge), this method was 0.17 eV off on average, or 13% of the gap (32% at worst), and mostly too high, where guessing mid-gap is 25% off. Any that it didn't find in the gap (6) count as at its edge. That passed our mark. It gave no value for 2 more. For impurities of all sorts it missed our pass mark in Ge, since it lacked over a fifth of the levels and it often mistook the change from one guest to another: 30 levels were 23% of the gap off on average, and mostly too high. The tests of the method as it's run here weren't blind: the calculation, and our rules for which values count, were refined after results on those cases had been seen, though nothing was fitted to them."}, "values": {"host_band_gap_eV": 0.56, "stable_charges": [2, 1, 0], "further_charges_may_be_stable": true, "transition_levels": [{"charges": "+2/+1", "above_valence_band_eV": 0.25, "below_conduction_band_eV": 0.31}, {"charges": "+1/0", "rests_on": "a hydrogen-like model with r²SCAN's band mass", "above_valence_band_eV": 0.55, "below_conduction_band_eV": 0.01, "kind": "shallow donor"}], "capture_of_a_carrier": {"check_of_the_relaxation_energy": {"method": "r²SCAN+rVV10 in VASP, on its own structures, corrected for each cell's size", "in_the_first_supercell_at_one_k_point_eV": 0.24, "in_100_atoms_with_four_k_points_eV": 0.26}, "charge_before": 2, "captures": "electron", "zero_phonon_line_eV": 0.31, "relaxation_energy_eV": 0.27, "mean_phonon_energy_meV": 47, "huang_rhys_factor": 5.8, "classical_barrier_to_nonradiative_capture_eV": 0.0, "emission_peak_if_radiative_eV": null, "emission_width_at_300_K_eV": null}}}}, "agreement": "The functionals r²SCAN+rVV10, HSE06 and DD-RSH-CAM agree that this defect can turn positive (a donor level), and that it is stable at a charge of +2, +1 and 0. A level counts here however deep it is, and needn't dope the crystal. Further charges may be stable in each. Of the levels that can be compared, (+2/+1) differs most: r²SCAN+rVV10, HSE06 and DD-RSH-CAM put it 59%, 45% and 45% of the way up their gaps, and differ by 14% of the gap. These results aren't independent: the hybrids start from r²SCAN+rVV10's structures and spins, or from each other's, and try no other charge, and r²SCAN+rVV10 takes HSE06's band edges.", "formation_energy_from_the_elements_in_mid_gap": {"about": "The guest comes from its element at 0 K, and any atom that it replaces returns to its own, so no compound limits their chemical potentials. The Fermi level is in the middle of HSE06's gap, and each method has its own lowest charge there. The elements have r²SCAN's structures and magnetic orders in each method, but for weak moments and moves worth under 0.05 eV, and any change that r²SCAN found in a larger supercell is added in each. Unless it's noted otherwise, the r²SCAN and rev-vdW-DF2 values are VASP's, shifted by our DFT code's difference from it on single points in r²SCAN. The HSE06 value comes from the same code and supercells as its levels, with no dispersion forces. The rev-vdW-DF2 value comes from single points in VASP on r²SCAN's structures and spins, at each charge within 0.5 eV of the lowest in r²SCAN. HSE06's and rev-vdW-DF2's formation energies haven't been checked against measurements. The charge in mid-gap is +2 in r²SCAN+rVV10, +1 in HSE06, +1 in rev-vdW-DF2. HSE06's value rests on elemental Ta, and a hybrid is poorly suited to a metal with partly filled d bands.", "r²SCAN+rVV10": {"program": "VASP, shifted towards our DFT code", "charge": 2, "energy_eV": -0.26}, "HSE06": {"program": "our DFT code", "charge": 1, "energy_eV": -0.47, "by_charge_with_fermi_level_at_valence_band_top_eV": {"+2": -0.78, "+1": -0.63}}, "rev-vdW-DF2": {"program": "VASP, shifted towards our DFT code", "charge": 1, "energy_eV": -0.13}, "agreement": {"on_the_sign": "they agree", "spread_eV": 0.34, "spread_as_percent_of_the_mean_size": 119}}, "explaining_quantities": {"about": "These are for the first supercell, and the charges that came out stable, except those whose energy is only an estimate. Each functional relaxes from the last one's structure, and stops once it's predicted to gain under 8 meV more (16 in r²SCAN, after its first step), so distances may be a few hundredths of an Å off its own minimum, or still the last one's. One k-point can split bonds that should be equal, by as much as 6% for a soft centre in a narrow gap, and so a splitting of that size doesn't show a real distortion. A guest's move off its site may be false too. Orbitals are Kohn–Sham ones at the supercell's one k-point, which misses the band edges, and count from that functional's own valence-band top with no correction for the cell's charge, so they aren't transition levels. The nearest atoms needn't all be bonded.", "host_band_edges_on_r²SCAN+rVV10's_structure_with_the_mean_potentials_aligned": {"r²SCAN+rVV10": {"valence_band_top_eV": 0.0, "conduction_band_bottom_eV": 0.03}, "HSE06": {"valence_band_top_eV": -0.16, "conduction_band_bottom_eV": 0.11}}, "host_static_permittivity_in_r²SCAN_principal_values": [12.6, 22.2, 22.2], "r²SCAN+rVV10": {"moments_and_shares": "within VASP's atomic spheres", "nearest_atoms_of_the_replaced_atom_Å": {"O": [2.22, 2.22, 2.22, 2.22]}, "by_charge": {"+2": {"nearest_atoms_Å": {"O": [1.96, 1.97, 1.97, 1.97]}, "guest_off_its_site_Å": 0.3, "largest_move_of_a_host_atom_Å": 0.17, "the_cell's_moment_μB": 1, "moment_on_the_guest_μB": 0.46, "highest_filled_orbital": {"eV": -0.45, "percent_on_the_guest": 12}, "lowest_empty_orbital": {"eV": 0.46, "percent_on_the_guest": 38}}, "+1": {"no_atom_moved_in_this_functional": true, "nearest_atoms_Å": {"O": [1.95, 1.96, 1.96, 1.96]}, "guest_off_its_site_Å": 0.4, "largest_move_of_a_host_atom_Å": 0.13, "the_cell's_moment_μB": 0, "highest_filled_orbital": {"eV": -0.08, "percent_on_the_guest": 41}, "lowest_empty_orbital": {"eV": 0.99, "percent_on_the_guest": 11}}}}, "HSE06": {"moments_and_shares": "Hirshfeld's and Voronoi's, in our DFT code", "nearest_atoms_of_the_replaced_atom_Å": {"O": [2.21, 2.21, 2.21, 2.21]}, "by_charge": {"+2": {"nearest_atoms_Å": {"O": [1.94, 1.94, 1.95, 1.95]}, "guest_off_its_site_Å": 0.32, "largest_move_of_a_host_atom_Å": 0.17, "the_cell's_moment_μB": 1, "moment_on_the_guest_μB": 0.64, "highest_filled_orbital": {"eV": -0.49, "percent_on_the_guest": 10}, "lowest_empty_orbital": {"eV": 0.8, "percent_on_the_guest": 32}}, "+1": {"nearest_atoms_Å": {"O": [1.95, 1.95, 1.95, 1.95]}, "guest_off_its_site_Å": 0.45, "largest_move_of_a_host_atom_Å": 0.11, "the_cell's_moment_μB": 0, "highest_filled_orbital": {"eV": -0.13, "percent_on_the_guest": 38}, "lowest_empty_orbital": {"eV": 1.39, "percent_on_the_guest": 5}}}}, "DD-RSH-CAM": {"moments_and_shares": "Hirshfeld's and Voronoi's, in our DFT code", "nearest_atoms_of_the_replaced_atom_Å": {"O": [2.2, 2.2, 2.2, 2.2]}, "by_charge": {"+2": {"nearest_atoms_Å": {"O": [1.93, 1.94, 1.94, 1.94]}, "guest_off_its_site_Å": 0.34, "largest_move_of_a_host_atom_Å": 0.16, "the_cell's_moment_μB": 1, "moment_on_the_guest_μB": 0.65, "highest_filled_orbital": {"eV": -0.48, "percent_on_the_guest": 9}, "lowest_empty_orbital": {"eV": 1.0, "percent_on_the_guest": 33}}, "+1": {"nearest_atoms_Å": {"O": [1.94, 1.94, 1.95, 1.95]}, "guest_off_its_site_Å": 0.45, "largest_move_of_a_host_atom_Å": 0.11, "the_cell's_moment_μB": 0, "highest_filled_orbital": {"eV": -0.14, "percent_on_the_guest": 38}, "lowest_empty_orbital": {"eV": 1.65, "percent_on_the_guest": 5}}}}}, "structure": {"host": {"relaxed_in": "r²SCAN+rVV10", "relaxed_by": "our DFT code", "origin_choice": 2, "cell": {"a": 3.795, "c": 4.767}, "sites": [["Sn", "2c", 0.25, 0.25, 0.2403], ["O", "2a", 0.75, 0.25, 0]], "starting_structure": "a measured one from the Crystallography Open Database"}, "defect_in_r²SCAN+rVV10": {"supercell_vectors_Å": [[7.589, -3.795, 4.767], [3.795, 7.589, -4.767], [-3.795, 7.589, 4.767]], "the_16_nearest_atoms_from_the_guest_by_charge_Å": {"+2": [["O", -1.82, 0.05, -0.72], ["O", 1.83, -0.04, -0.72], ["O", -0.03, -1.83, -0.72], ["O", 0.04, 1.84, -0.7], ["Sn", 1.93, 1.93, -2.01], ["Sn", 1.95, -1.94, -2.01], ["Sn", -1.95, 1.96, -2.01], ["Sn", -1.97, -1.95, -2.01], ["Sn", -1.85, -1.8, 2.75], ["Sn", 1.8, -1.86, 2.77], ["Sn", 1.84, 1.84, 2.75], ["Sn", -1.86, 1.84, 2.76], ["Sn", 3.88, 0.0, 0.33], ["Sn", 0.0, -3.89, 0.29], ["Sn", -3.9, 0.03, 0.32], ["Sn", 0.03, 3.91, 0.29]], "+1": [["O", -1.83, 0.02, -0.67], ["O", 1.84, -0.02, -0.66], ["O", -0.01, -1.85, -0.66], ["O", 0.02, 1.86, -0.64], ["Sn", 1.94, 1.95, -1.9], ["Sn", 1.95, -1.95, -1.92], ["Sn", -1.95, 1.95, -1.92], ["Sn", -1.96, -1.95, -1.93], ["Sn", 1.86, 1.85, 2.79], ["Sn", 1.81, -1.88, 2.81], ["Sn", -1.87, -1.82, 2.82], ["Sn", -1.86, 1.85, 2.81], ["Sn", 3.85, 0.0, 0.44], ["Sn", 0.01, -3.87, 0.4], ["Sn", -3.87, 0.03, 0.42], ["Sn", 0.02, 3.89, 0.4]]}}}, "notes": {"on all the methods": ["Charges from +3 to +1 were calculated, in a supercell of 48 atoms whose images lie 9.7 Å apart. There, at one mean-value k-point, away from Γ, VASP relaxed 15 defect structures with PBEsol, and then, with r²SCAN+rVV10, the best at each charge that the defect held. A relaxation stops, often at its first step in the second functional, once it is predicted to gain under 4 meV more in the first or 8 meV in the second (16 after its first step), and that gain is counted. One that runs out of steps may have up to 50 meV left. The size correction (after Kumagai and Oba) uses a static permittivity of 13 to 22 by axis. That permittivity may not be converged. Of the structures in PBEsol, 8 began from random distortions, at charges of +2 and +1. Where PBEsol left other forms near the best there, the lowest few were relaxed in r²SCAN+rVV10 too. That stage found no clearly lower state that is counted.", "With so narrow a gap in r²SCAN the bands are far from parabolic, so the band mass is rough, and so is a shallow level's depth.", "Only the nearest neighbours are listed, so longer bonds may be left out.", "Every value leaves out spin–orbit coupling. It is strong in the 5d shell of Ta, so any level or spin that involves that shell is less sure.", "The host was relaxed with its symmetry kept. On a coarser k-mesh that both codes took, VASP's gap with the supercell's PAW files differs from our DFT code's in HSE06 by +0.017 eV (+6.2%), and in DD-RSH-CAM by +0.030 eV (+8.4%).", "DD-RSH-CAM's share of exact exchange comes from the electronic permittivity in r²SCAN, and wasn't made self-consistent. Fitted to the screening in the random-phase approximation on r²SCAN's bands, its inverse range is 1.30 Å⁻¹.", "The search can still miss a lower structure. In 91 settled defects of a random sample, twelve further random starting structures at each charge that they held lowered the least energy at some Fermi level by over 0.1 eV in 11, in r²SCAN's first supercell. The median of those falls was 0.4 eV (17% of the gap), and the largest 1.9 eV. Counting unstable charges too, 27 of 424 states fell by over 0.1 eV. This record's values include no such further random structures.", "To scale any error here, 0.1 eV is 37% of this crystal's gap in HSE06. The tests and other runs of ours that the methods' notes cite mostly used earlier builds of the programs."], "on r²SCAN+rVV10": ["Aligned by the mean electrostatic potential, HSE06's valence-band top lies 0.16 eV below r²SCAN+rVV10's, and its conduction-band bottom 0.08 eV above r²SCAN+rVV10's, whose gap is 0.03 eV with the supercell's settings. Since its bands meet or nearly do, r²SCAN+rVV10's edges needn't be the same states as HSE06's, so whatever rests on them is rough. Unless it is said below, a deep level stays put while those edges move, so its depth changes by that edge's shift.", "With r²SCAN+rVV10, VASP also relaxed the states that are stable or nearly so in a larger supercell, of 100 atoms whose images lie 12.3 Å apart, and corrected them likewise. That changed their energies by +0.05 eV at +2 and +0.09 eV at +1. In that cell they and the perfect crystal were last relaxed with four k-points in place of one, which by itself changed their energies by up to 0.02 eV. The results include those changes, while the structures are the first cell's. Any other charge takes the change of the nearest one that was repeated. Counting from the valence-band top, the first cell alone gave (+2/+1) at 0.12 eV; (+1/0) shallow, about 0.011 eV from the conduction-band bottom by a hydrogen-like model.", "Where one more hole or electron leaves the structure and the other spins much as they were, the number of such carriers that are taken to move with their band edge grows by at most one, and beyond the stable charges it doesn't fall. ", "The level (+1/0) is shallow: no supercell had that charge, and a hydrogen-like model with a calculated band mass of 0.28 free-electron masses binds it by roughly 0.011 eV.", "At a charge of +2, with one unpaired electron and 65% of the atoms' spin on one Ta, it has 4 O at 1.96 Å, where Sn had 4 O at 2.22 Å, and lies 0.3 Å off the site. At a charge of +1, it has 4 O at 1.96 Å, where Sn had 4 O at 2.22 Å, and lies 0.4 Å off the site.", "These energies put the crystal 40 meV per atom above its competing phases of other formulas, so it is taken as level with them, which narrows the chemical potentials' range or fixes them.", "Where Ta has a partly filled d or f shell, its levels are less sure, since r²SCAN misplaces such a shell. No run was made at a charge of 0, so a deeper state there isn't ruled out. No run was made at a negative charge, since the search stops where PBEsol shows no level of the defect's own for more electrons, so such a state isn't ruled out. That near the valence-band top, and at so high a charge, (+2/+1) may not lie in the gap at all, given the error of the correction for the cell's size.", "O₂ is taken as no richer than at 1000 K and 1 bar, and all else is at 0 K.", "At a charge of +3, where it isn't stable, the last carriers may be the band's own, which only so small a cell holds near the defect.", "The chemical potentials rest on energies at 0 K in r²SCAN+rVV10, by our DFT code, of the elements, the host and any competing phases, each relaxed within its symmetry and searched for lower magnetic states in small cells. Those phases were picked from lists of known and predicted crystals by earlier calculations and learned potentials' estimates, so one may have been missed. Unmeasured cells that seem to be only the host with a little of the guest weren't counted."], "on HSE06": ["Our DFT code then relaxed the perfect cell and three of the defect's structures in HSE06, on the same lattice but without dispersion forces. The perfect cell's atoms moved by up to 0.02 Å, which gained 0.05 eV, and the defect's structures were given the same moves beforehand. The valence-band top and the gap of 0.33 eV are HSE06's by our DFT code for the crystal's own cell, whose atoms were relaxed likewise, but on a k-mesh and with its symmetry kept. That widened the gap by 0.06 eV.", "At each structure's end our DFT code searched for a lower electronic state, with the net spin free. The atoms were held in that search, so it can miss a state that is lower only once they have moved. For the states that count it found none more than 0.03 eV lower.", "With r²SCAN+rVV10, VASP also relaxed the states that are stable or nearly so in a larger supercell, of 100 atoms whose images lie 12.3 Å apart, and corrected them likewise. That changed their energies by +0.05 eV at +2 and +0.09 eV at +1. In that cell they and the perfect crystal were last relaxed with four k-points in place of one, which by itself changed their energies by up to 0.02 eV. HSE06 wasn't run in that cell, and its energies at those charges are given the same changes. Any other charge takes the change of the nearest one that was repeated.", "As the Fermi level rises through the gap, the defect's charge goes from +2 to +1, then 0. (+2/+1) lies 0.15 eV above the valence-band top and 0.19 eV below the conduction-band bottom. (+1/0) is shallow: no supercell had that charge, and a hydrogen-like model with a calculated band mass of 0.28 free-electron masses binds it by roughly 0.011 eV. No negative state was found to be stable in the gap.", "Counting from the valence-band top, the study from r²SCAN+rVV10's energies, in HSE06's gap of 0.27 eV on r²SCAN's structure, has (+2/+1) at 0.16 eV; (+1/0) shallow, about 0.011 eV from the conduction-band bottom by a hydrogen-like model.", "At a charge of +2, with one unpaired electron and 64% of the atoms' spin on one Ta, it has 4 O at 1.94 Å, where Sn had 4 O at 2.21 Å, and lies 0.3 Å off the site. At a charge of +1, it has 4 O at 1.95 Å, where Sn had 4 O at 2.21 Å, and lies 0.4 Å off the site.", "The defect's own relaxation in HSE06 gained 0.03 eV at +3, 0.02 eV at +2 and 0.01 eV at +1.", "Where Ta has a partly filled d or f shell, its levels are less sure, since its starting structures and spins come from semilocal functionals, and a hybrid too can misplace such a shell. No run was made at a charge of 0, so a deeper state there isn't ruled out. No run was made at a negative charge, since the search stops where PBEsol shows no level of the defect's own for more electrons, so such a state isn't ruled out. That near the valence-band top, and at so high a charge, (+2/+1) may not lie in the gap at all, given the error of the correction for the cell's size.", "A shallow level's depth isn't the hybrid's own, since the model takes the mass and permittivity that the study in r²SCAN used."], "on DD-RSH-CAM": ["Our DFT code then relaxed the perfect cell and three of the defect's structures in DD-RSH-CAM, on the same lattice but without dispersion forces. The perfect cell's atoms moved by up to 0.03 Å, which gained 0.26 eV, and the defect's structures were given the same moves beforehand. The valence-band top and the gap of 0.56 eV are DD-RSH-CAM's by our DFT code for the crystal's own cell, whose atoms were relaxed likewise, but on a k-mesh and with its symmetry kept. That widened the gap by 0.20 eV. DD-RSH-CAM's share of exact exchange falls from 100% at short range to 13% at long range, which is the inverse of the crystal's electronic permittivity, and is half way between at 0.4 Å.", "At each structure's end our DFT code searched for a lower electronic state, with the net spin free. The atoms were held in that search, so it can miss a state that is lower only once they have moved. For the states that count it found none more than 0.03 eV lower.", "With r²SCAN+rVV10, VASP also relaxed the states that are stable or nearly so in a larger supercell, of 100 atoms whose images lie 12.3 Å apart, and corrected them likewise. That changed their energies by +0.05 eV at +2 and +0.09 eV at +1. In that cell they and the perfect crystal were last relaxed with four k-points in place of one, which by itself changed their energies by up to 0.02 eV. DD-RSH-CAM wasn't run in that cell, and its energies at those charges are given the same changes. Any other charge takes the change of the nearest one that was repeated.", "As the Fermi level rises through the gap, the defect's charge goes from +2 to +1, then 0. (+2/+1) lies 0.25 eV above the valence-band top and 0.31 eV below the conduction-band bottom. (+1/0) is shallow: no supercell had that charge, and a hydrogen-like model with a calculated band mass of 0.28 free-electron masses binds it by roughly 0.011 eV. No negative state was found to be stable in the gap.", "Counting from the valence-band top, the study from r²SCAN+rVV10's energies, in HSE06's gap of 0.3 eV, has (+2/+1) at 0.16 eV; (+1/0) shallow, about 0.011 eV from the conduction-band bottom by a hydrogen-like model. That puts (+2/+1) 0.11 eV below HSE06's conduction-band bottom.", "At a charge of +2, with one unpaired electron and 64% of the atoms' spin on one Ta, it has 4 O at 1.94 Å, where Sn had 4 O at 2.20 Å, and lies 0.3 Å off the site. At a charge of +1, it has 4 O at 1.94 Å, where Sn had 4 O at 2.20 Å, and lies 0.5 Å off the site.", "The defect's own relaxation in DD-RSH-CAM gained 0.03 eV at +3, 0.02 eV at +2 and 0.02 eV at +1.", "At a charge of +2 the defect can capture an electron from the conduction-band bottom, which frees 0.31 eV. The atoms then move, by 2.2 amu^½ Å in mass-weighted distance, and give 0.27 eV to phonons, so the emission peaks at 0.04 eV. Of that relaxation, 0.12 eV is the correction for the cell's size, mostly for the ions' polarisation beyond it. The motion and its forces are only those within the cell. By the forces that set off that motion, the phonons' mean energy is 47 meV, and so the Huang–Rhys factor is 5.8. That makes the band 0.27 eV wide at half its height in the cold, and 0.31 eV at 300 K. The two states' parabolas cross 0.00 eV up, which is the classical barrier to capture without light. Any error in DD-RSH-CAM's gap passes into these energies. Stiff modes rule the phonons' mean energy, so the Huang–Rhys factor is a lower bound. This isn't the light of a transition within Ta's own d or f shells, which wasn't calculated. By these energies so much of what the capture frees goes to phonons that it would hardly give light, so its peak and width are only for information. This hybrid's light, as it's calculated here, wasn't checked against measurement.", "Where Ta has a partly filled d or f shell, its levels are less sure, since its starting structures and spins come from semilocal functionals, and a hybrid too can misplace such a shell. No run was made at a charge of 0, so a deeper state there isn't ruled out. No run was made at a negative charge, since the search stops where PBEsol shows no level of the defect's own for more electrons, so such a state isn't ruled out. That near the valence-band top, and at so high a charge, (+2/+1) may not lie in the gap at all, given the error of the correction for the cell's size.", "A shallow level's depth isn't the hybrid's own, since the model takes the mass and permittivity that the study in r²SCAN used. In our tests on oxides of Zn, Cd or main-group metals, DD-RSH-CAM's gap was usually wider than the measured one, in nine of them by 0.7 eV on average. So this gap may be too wide, and levels may lie nearer one edge or both than is given."]}, "run_times": ["HSE06 single point, with a search for lower states, in our DFT code (48 atoms): 163 s on 8 vCPUs (AMD EPYC).", "HSE06 relaxation, with a search for lower states, in our DFT code, 4 runs (48 atoms): 127 to 620 s each on 8 vCPUs (AMD EPYC, Intel Xeon).", "HSE06 band edges of the host in our DFT code (4 atoms): 5 s on 16 vCPUs (AMD EPYC).", "HSE06 relaxation of the host's own cell in our DFT code (4 atoms): 30 s on 8 vCPUs (Intel Xeon).", "HSE06 band edges of the host in our DFT code (4 atoms): 15 s on 8 vCPUs (AMD EPYC).", "DD-RSH-CAM single point, with a search for lower states, in our DFT code, 2 runs (48 atoms): 114 to 249 s each on 8 vCPUs (AMD EPYC).", "DD-RSH-CAM relaxation, with a search for lower states, in our DFT code, 4 runs (48 atoms): 233 to 1,063 s each on 8 vCPUs (AMD EPYC, Intel Xeon).", "DD-RSH-CAM band edges of the host in our DFT code (4 atoms): 12 s on 16 vCPUs (AMD EPYC).", "DD-RSH-CAM relaxation of the host's own cell in our DFT code (4 atoms): 20 s on 8 vCPUs (AMD EPYC).", "DD-RSH-CAM band edges of the host in our DFT code (4 atoms): 45 s on 8 vCPUs (Intel Xeon).", "HSE06 single point of a reference in our DFT code, 2 runs (1 to 2 atoms): 22 to 27 s each on 8 vCPUs (AMD EPYC).", "r²SCAN+rVV10 single point, with a search for lower states, in our DFT code, 3 runs (48 atoms): 29 to 86 s each on 8 vCPUs (AMD EPYC).", "r²SCAN+rVV10 single point of a reference in our DFT code, 2 runs (1 to 2 atoms): 4 to 8 s each on 8 vCPUs (Intel Xeon)."]}